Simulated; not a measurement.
{"formula": "Sc4FeGa12", "space_group": "Im-3m", "property": "Bader charges", "method": {"name": "r²SCAN, with Bader's analysis of the density", "program": "our DFT code", "known_error": "In our tests on over 100 crystals, our DFT code's and VASP's mean charges of an element differed by 0.01 e in the median, and by about 0.3 e at most, in perchlorates, where our DFT code's match a calculation with all the electrons."}, "notes": ["A Bader charge is not an oxidation state: in a salt it's usually smaller, and in an alloy it also counts how the atoms share the space.", "Our own script averages the atoms' charges, and gives any maximum of the density on a bond between two like atoms of a non-metal or metalloid to those atoms.", "Electrons between the atoms, as in an electride, count as an atom's unless the density has a maximum there.", "The remaining notes are on the crystal's structure and ground state.", "r²SCAN puts the magnetic metals Cr, Fe and Co too low in energy beside many of their compounds, so one that has been made can seem unstable, most of all where that element is among its competing phases.", "r²SCAN can give a metal moments that are too large, or that the real one lacks, and can choose the wrong order."], "structure": {"cell": {"a": 8.275}, "sites": [["Sc", "8c", 0.25, 0.25, 0.25], ["Fe", "2a", 0, 0, 0], ["Ga", "12d", 0.25, 0, 0.5], ["Ga", "12e", 0.2866, 0, 0]], "relaxed_in": "r²SCAN", "starting_structure": "a calculated one from the Alexandria database"}, "values": {"mean_charges_e": {"Sc": 1.46, "Fe": -0.23, "Ga": -0.47}, "mean_basin_volumes_Å3": {"Sc": 11.6, "Fe": 14.0, "Ga": 18.6}}, "ground_state": {"method": "r²SCAN", "program": "our DFT code", "energy_above_hull_meV_per_atom": 15, "magnetic_order": "ferromagnetic"}, "run_times": {"this_property": ["Our DFT code, r²SCAN single point with Bader charges (17 atoms, 8×8×8 k-mesh, spin-polarised): 38 s on 16 vCPUs (AMD EPYC)."]}}